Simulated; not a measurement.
{"series": "Cr in the voids of amorphous conductors", "what_changes": "the host", "about": "These values are gathered from the members' own records, and the series may have further members that aren't given here. A pair of members is compared in the methods that have both. The methods disagree on it if two put it in opposite orders, each by more than any stated margin, and it's otherwise too close to tell if one is within that margin. Signs are counted likewise. A percentage is null where the mean size is within the margin. Agreement between methods doesn't show that they're right.", "quantities": [{"quantity": "the mean solution energy of an extra atom that was put into a void, against its element, in eV", "methods_and_checks": [{"for": ["amorphous Al₆₀Ti₄₀", "amorphous Co₅₀Ta₅₀", "amorphous Co₅₀Ti₅₀", "amorphous Co₅₀Zr₅₀", "amorphous Co₅₅W₄₅", "amorphous Cu₅₀Ta₅₀", "amorphous Cu₅₀Zr₅₀", "amorphous Ir₄₅Ta₅₅", "amorphous Ni₅₀Ta₅₀", "amorphous Ni₅₀Zr₅₀", "amorphous Ni₅₅W₄₅", "amorphous Ni₆₀Nb₄₀", "amorphous Ru₅₀Ta₅₀", "amorphous Ru₅₀Ti₅₀", "amorphous Ru₅₀Zr₅₀", "amorphous Ru₇₀Ta₃₀", "amorphous Ti₆₀Ni₄₀"], "about": "Plane-wave PAW DFT, on paths that a learned potential proposed, in cells of 100 to 120 atoms that learned potentials quenched. The other methods are single points on them, and PBEsol's and RPBE's are scaled to their own volumes. This missed its check. In 16 scored cases in glasses of metals alone, the main method's mean barrier was on average 48% from the measured activation energy of diffusion (Hahn et al., 1987; Dörner and Mehrer, 1991; Sharma et al., 1994; Faupel et al., 2003; Rigoni et al., 2024), and too low in all, where our mark was 20%. So these single hops' barriers and rates shouldn't be taken for those of long-range diffusion. Changes between guests in one glass were off by a mean of 0.18 eV, or 65% of their measured size, and 8 of the 8 over 0.3 eV had the right sign. Ag's mean barrier in CuZr was 32% over a doubtful measurement that we had set aside beforehand. No solution energy was checked. Sites differ, so in nitrides and carbides a case's mean solution energy has a standard error of about 0.24 eV (34% of its typical size), and its mean barrier one of 0.23 eV (18%). In other hosts those are 0.16 eV (26%) and 0.18 eV (16%)."}, {"for": ["amorphous Co₂₀Fe₆₀B₂₀", "amorphous Co₆₉W₁₄P₁₇", "amorphous Ni₈₀P₂₀", "amorphous Pd₈₀Si₂₀", "amorphous Ru₇₂B₂₈", "amorphous Ru₈₀P₂₀"], "about": "Plane-wave PAW DFT, on paths that a learned potential proposed, in cells of 100 to 120 atoms that learned potentials quenched. The other methods are single points on them, and PBEsol's and RPBE's are scaled to their own volumes. This missed its check. In 16 scored cases in Pd–Cu–Si and Fe–Ni–B glasses, the main method's mean barrier was on average 58% from the measured activation energy of diffusion (as tabulated by Faupel et al., Rev. Mod. Phys., 2003), and too low in all, where our mark was 25%. So these single hops' barriers and rates shouldn't be taken for those of long-range diffusion. Changes between guests in one glass were off by a mean of 0.84 eV, or 95% of their measured size, and 29 of the 45 over 0.3 eV had the right sign. No solution energy was checked. Sites differ, so in nitrides and carbides a case's mean solution energy has a standard error of about 0.24 eV (34% of its typical size), and its mean barrier one of 0.23 eV (18%). In other hosts those are 0.16 eV (26%) and 0.18 eV (16%)."}, {"for": ["amorphous Hf₄₁Si₁₁N₄₈", "amorphous MoN", "amorphous Mo₂C", "amorphous Mo₃₆Si₁₈N₄₆", "amorphous NbN", "amorphous Ru₃₇Ta₃₇N₂₆", "amorphous Ru₄₆W₂₈N₂₆", "amorphous TaB₂", "amorphous TaC", "amorphous TaN", "amorphous Ta₃₆Si₁₄N₅₀", "amorphous Ta₃₉Al₁₄N₄₇", "amorphous Ta₄N", "amorphous Ta₄N₅", "amorphous Ta₄₀W₃₅Si₂₅", "amorphous Ta₅₀C₂₅N₂₅", "amorphous Ta₅₀N₃₂O₁₈", "amorphous Ta₅₀Si₂₀N₃₀", "amorphous Ta₇₅Si₂₅", "amorphous TiB₂", "amorphous TiN", "amorphous TiSi", "amorphous Ti₃₅Al₁₅N₅₀", "amorphous Ti₃₅Si₂₂N₄₃", "amorphous Ti₃₇Al₂₇C₃₆", "amorphous Ti₃₈B₂₅N₃₇", "amorphous Ti₄₂C₁₇N₄₁", "amorphous Ti₄₂Si₈N₅₀", "amorphous Ti₄₇N₃₃O₂₀", "amorphous VN", "amorphous WN", "amorphous WSi₂", "amorphous W₂C", "amorphous W₂N", "amorphous W₃₆Si₁₄N₅₀", "amorphous W₃₉Si₂₃N₃₈", "amorphous W₄N", "amorphous W₅₀Si₂₀N₃₀", "amorphous W₆₄B₂₀N₁₆", "amorphous ZrB₂", "amorphous Zr₄₁Si₁₁N₄₈"], "about": "Plane-wave PAW DFT, on paths that a learned potential proposed, in cells of 100 to 120 atoms that learned potentials quenched. The other methods are single points on them, and PBEsol's and RPBE's are scaled to their own volumes. This missed its check. It rests on three loose measurements of Cu's activation energy, with a mark of 25% on average. The last probably includes the energy of solution, and our mean top over the element is 58% under it. We found no value that we could use for amorphous Ta–N, Ta–Si–N, Ti–Si–N, W–N or a carbide. In 32 scored cases in metallic glasses the same barrier was on average 53% off, and too low in all. So these single hops' barriers and rates shouldn't be taken for those of long-range diffusion. No solution energy was checked. Sites differ, so in nitrides and carbides a case's mean solution energy has a standard error of about 0.24 eV (34% of its typical size), and its mean barrier one of 0.23 eV (18%). In other hosts those are 0.16 eV (26%) and 0.18 eV (16%)."}]}, {"quantity": "the mean barrier of the lowest single hop that was found from where it came to rest, in eV", "methods_and_checks": [{"for": ["amorphous Al₆₀Ti₄₀", "amorphous Co₅₀Ta₅₀", "amorphous Co₅₀Ti₅₀", "amorphous Co₅₀Zr₅₀", "amorphous Co₅₅W₄₅", "amorphous Cu₅₀Ta₅₀", "amorphous Cu₅₀Zr₅₀", "amorphous Ir₄₅Ta₅₅", "amorphous Ni₅₀Ta₅₀", "amorphous Ni₅₀Zr₅₀", "amorphous Ni₅₅W₄₅", "amorphous Ni₆₀Nb₄₀", "amorphous Ru₅₀Ta₅₀", "amorphous Ru₅₀Ti₅₀", "amorphous Ru₅₀Zr₅₀", "amorphous Ru₇₀Ta₃₀", "amorphous Ti₆₀Ni₄₀"], "about": "Plane-wave PAW DFT, on paths that a learned potential proposed, in cells of 100 to 120 atoms that learned potentials quenched. The other methods are single points on them, and PBEsol's and RPBE's are scaled to their own volumes. This missed its check. In 16 scored cases in glasses of metals alone, the main method's mean barrier was on average 48% from the measured activation energy of diffusion (Hahn et al., 1987; Dörner and Mehrer, 1991; Sharma et al., 1994; Faupel et al., 2003; Rigoni et al., 2024), and too low in all, where our mark was 20%. So these single hops' barriers and rates shouldn't be taken for those of long-range diffusion. Changes between guests in one glass were off by a mean of 0.18 eV, or 65% of their measured size, and 8 of the 8 over 0.3 eV had the right sign. Ag's mean barrier in CuZr was 32% over a doubtful measurement that we had set aside beforehand. No solution energy was checked. Sites differ, so in nitrides and carbides a case's mean solution energy has a standard error of about 0.24 eV (34% of its typical size), and its mean barrier one of 0.23 eV (18%). In other hosts those are 0.16 eV (26%) and 0.18 eV (16%)."}, {"for": ["amorphous Co₂₀Fe₆₀B₂₀", "amorphous Co₆₉W₁₄P₁₇", "amorphous Ni₈₀P₂₀", "amorphous Pd₈₀Si₂₀", "amorphous Ru₇₂B₂₈", "amorphous Ru₈₀P₂₀"], "about": "Plane-wave PAW DFT, on paths that a learned potential proposed, in cells of 100 to 120 atoms that learned potentials quenched. The other methods are single points on them, and PBEsol's and RPBE's are scaled to their own volumes. This missed its check. In 16 scored cases in Pd–Cu–Si and Fe–Ni–B glasses, the main method's mean barrier was on average 58% from the measured activation energy of diffusion (as tabulated by Faupel et al., Rev. Mod. Phys., 2003), and too low in all, where our mark was 25%. So these single hops' barriers and rates shouldn't be taken for those of long-range diffusion. Changes between guests in one glass were off by a mean of 0.84 eV, or 95% of their measured size, and 29 of the 45 over 0.3 eV had the right sign. No solution energy was checked. Sites differ, so in nitrides and carbides a case's mean solution energy has a standard error of about 0.24 eV (34% of its typical size), and its mean barrier one of 0.23 eV (18%). In other hosts those are 0.16 eV (26%) and 0.18 eV (16%)."}, {"for": ["amorphous Hf₄₁Si₁₁N₄₈", "amorphous MoN", "amorphous Mo₂C", "amorphous Mo₃₆Si₁₈N₄₆", "amorphous NbN", "amorphous Ru₃₇Ta₃₇N₂₆", "amorphous Ru₄₆W₂₈N₂₆", "amorphous TaB₂", "amorphous TaC", "amorphous TaN", "amorphous Ta₃₆Si₁₄N₅₀", "amorphous Ta₃₉Al₁₄N₄₇", "amorphous Ta₄N", "amorphous Ta₄N₅", "amorphous Ta₄₀W₃₅Si₂₅", "amorphous Ta₅₀C₂₅N₂₅", "amorphous Ta₅₀N₃₂O₁₈", "amorphous Ta₅₀Si₂₀N₃₀", "amorphous Ta₇₅Si₂₅", "amorphous TiB₂", "amorphous TiN", "amorphous TiSi", "amorphous Ti₃₅Al₁₅N₅₀", "amorphous Ti₃₅Si₂₂N₄₃", "amorphous Ti₃₇Al₂₇C₃₆", "amorphous Ti₃₈B₂₅N₃₇", "amorphous Ti₄₂C₁₇N₄₁", "amorphous Ti₄₂Si₈N₅₀", "amorphous Ti₄₇N₃₃O₂₀", "amorphous VN", "amorphous WN", "amorphous WSi₂", "amorphous W₂C", "amorphous W₂N", "amorphous W₃₆Si₁₄N₅₀", "amorphous W₃₉Si₂₃N₃₈", "amorphous W₄N", "amorphous W₅₀Si₂₀N₃₀", "amorphous W₆₄B₂₀N₁₆", "amorphous ZrB₂", "amorphous Zr₄₁Si₁₁N₄₈"], "about": "Plane-wave PAW DFT, on paths that a learned potential proposed, in cells of 100 to 120 atoms that learned potentials quenched. The other methods are single points on them, and PBEsol's and RPBE's are scaled to their own volumes. This missed its check. It rests on three loose measurements of Cu's activation energy, with a mark of 25% on average. The last probably includes the energy of solution, and our mean top over the element is 58% under it. We found no value that we could use for amorphous Ta–N, Ta–Si–N, Ti–Si–N, W–N or a carbide. In 32 scored cases in metallic glasses the same barrier was on average 53% off, and too low in all. So these single hops' barriers and rates shouldn't be taken for those of long-range diffusion. No solution energy was checked. Sites differ, so in nitrides and carbides a case's mean solution energy has a standard error of about 0.24 eV (34% of its typical size), and its mean barrier one of 0.23 eV (18%). In other hosts those are 0.16 eV (26%) and 0.18 eV (16%)."}]}, {"quantity": "the mean energy at that hop's top, against the guest's element, in eV", "methods_and_checks": [{"for": ["amorphous Al₆₀Ti₄₀", "amorphous Co₅₀Ta₅₀", "amorphous Co₅₀Ti₅₀", "amorphous Co₅₀Zr₅₀", "amorphous Co₅₅W₄₅", "amorphous Cu₅₀Ta₅₀", "amorphous Cu₅₀Zr₅₀", "amorphous Ir₄₅Ta₅₅", "amorphous Ni₅₀Ta₅₀", "amorphous Ni₅₀Zr₅₀", "amorphous Ni₅₅W₄₅", "amorphous Ni₆₀Nb₄₀", "amorphous Ru₅₀Ta₅₀", "amorphous Ru₅₀Ti₅₀", "amorphous Ru₅₀Zr₅₀", "amorphous Ru₇₀Ta₃₀", "amorphous Ti₆₀Ni₄₀"], "about": "Plane-wave PAW DFT, on paths that a learned potential proposed, in cells of 100 to 120 atoms that learned potentials quenched. The other methods are single points on them, and PBEsol's and RPBE's are scaled to their own volumes. This missed its check. In 16 scored cases in glasses of metals alone, the main method's mean barrier was on average 48% from the measured activation energy of diffusion (Hahn et al., 1987; Dörner and Mehrer, 1991; Sharma et al., 1994; Faupel et al., 2003; Rigoni et al., 2024), and too low in all, where our mark was 20%. So these single hops' barriers and rates shouldn't be taken for those of long-range diffusion. Changes between guests in one glass were off by a mean of 0.18 eV, or 65% of their measured size, and 8 of the 8 over 0.3 eV had the right sign. Ag's mean barrier in CuZr was 32% over a doubtful measurement that we had set aside beforehand. No solution energy was checked. Sites differ, so in nitrides and carbides a case's mean solution energy has a standard error of about 0.24 eV (34% of its typical size), and its mean barrier one of 0.23 eV (18%). In other hosts those are 0.16 eV (26%) and 0.18 eV (16%)."}, {"for": ["amorphous Co₂₀Fe₆₀B₂₀", "amorphous Co₆₉W₁₄P₁₇", "amorphous Ni₈₀P₂₀", "amorphous Pd₈₀Si₂₀", "amorphous Ru₇₂B₂₈", "amorphous Ru₈₀P₂₀"], "about": "Plane-wave PAW DFT, on paths that a learned potential proposed, in cells of 100 to 120 atoms that learned potentials quenched. The other methods are single points on them, and PBEsol's and RPBE's are scaled to their own volumes. This missed its check. In 16 scored cases in Pd–Cu–Si and Fe–Ni–B glasses, the main method's mean barrier was on average 58% from the measured activation energy of diffusion (as tabulated by Faupel et al., Rev. Mod. Phys., 2003), and too low in all, where our mark was 25%. So these single hops' barriers and rates shouldn't be taken for those of long-range diffusion. Changes between guests in one glass were off by a mean of 0.84 eV, or 95% of their measured size, and 29 of the 45 over 0.3 eV had the right sign. No solution energy was checked. Sites differ, so in nitrides and carbides a case's mean solution energy has a standard error of about 0.24 eV (34% of its typical size), and its mean barrier one of 0.23 eV (18%). In other hosts those are 0.16 eV (26%) and 0.18 eV (16%)."}, {"for": ["amorphous Hf₄₁Si₁₁N₄₈", "amorphous MoN", "amorphous Mo₂C", "amorphous Mo₃₆Si₁₈N₄₆", "amorphous NbN", "amorphous Ru₃₇Ta₃₇N₂₆", "amorphous Ru₄₆W₂₈N₂₆", "amorphous TaB₂", "amorphous TaC", "amorphous TaN", "amorphous Ta₃₆Si₁₄N₅₀", "amorphous Ta₃₉Al₁₄N₄₇", "amorphous Ta₄N", "amorphous Ta₄N₅", "amorphous Ta₄₀W₃₅Si₂₅", "amorphous Ta₅₀C₂₅N₂₅", "amorphous Ta₅₀N₃₂O₁₈", "amorphous Ta₅₀Si₂₀N₃₀", "amorphous Ta₇₅Si₂₅", "amorphous TiB₂", "amorphous TiN", "amorphous TiSi", "amorphous Ti₃₅Al₁₅N₅₀", "amorphous Ti₃₅Si₂₂N₄₃", "amorphous Ti₃₇Al₂₇C₃₆", "amorphous Ti₃₈B₂₅N₃₇", "amorphous Ti₄₂C₁₇N₄₁", "amorphous Ti₄₂Si₈N₅₀", "amorphous Ti₄₇N₃₃O₂₀", "amorphous VN", "amorphous WN", "amorphous WSi₂", "amorphous W₂C", "amorphous W₂N", "amorphous W₃₆Si₁₄N₅₀", "amorphous W₃₉Si₂₃N₃₈", "amorphous W₄N", "amorphous W₅₀Si₂₀N₃₀", "amorphous W₆₄B₂₀N₁₆", "amorphous ZrB₂", "amorphous Zr₄₁Si₁₁N₄₈"], "about": "Plane-wave PAW DFT, on paths that a learned potential proposed, in cells of 100 to 120 atoms that learned potentials quenched. The other methods are single points on them, and PBEsol's and RPBE's are scaled to their own volumes. This missed its check. It rests on three loose measurements of Cu's activation energy, with a mark of 25% on average. The last probably includes the energy of solution, and our mean top over the element is 58% under it. We found no value that we could use for amorphous Ta–N, Ta–Si–N, Ti–Si–N, W–N or a carbide. In 32 scored cases in metallic glasses the same barrier was on average 53% off, and too low in all. So these single hops' barriers and rates shouldn't be taken for those of long-range diffusion. No solution energy was checked. Sites differ, so in nitrides and carbides a case's mean solution energy has a standard error of about 0.24 eV (34% of its typical size), and its mean barrier one of 0.23 eV (18%). In other hosts those are 0.16 eV (26%) and 0.18 eV (16%)."}]}]}